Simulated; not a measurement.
{"formula": "CoO2", "space_group": "Pnma", "property": "effective masses", "method": {"name": "r²SCAN+U without spin–orbit coupling or phonons, as the bare bands' conductivity masses, averaged over each edge's carriers at 300 K", "program": "The DFT code and BoltzTraP2 26.3.1", "known_error": "We have no test on magnets, whose masses depend strongly on the functional and the U."}, "notes": ["A carrier's mass is the harmonic mean over directions.", "The distance to the next band is the least at one k-point, among the states within 0.1 eV of the edge.", "The moments are held in their order, which a real crystal may have lost at 300 K. Another order, even of nearly the same energy, can halve or double a heavy mass.", "Values are capped at 50 mₑ. A heavier mass is only rough, and the interpolation's noise can make it far too light.", "These masses can depend strongly on the U, and with the same U two codes differed by a quarter in one of our tests. Real carriers in such a crystal may hop as small polarons, which are left out.", "Coordinates of k are in the reciprocal axes of the conventional cell.", "The remaining notes are on the crystal's structure and ground state.", "In our tests on oxides, the gap in r²SCAN with a U missed measured ones by 0.5 eV on average, and was about as often too wide as too narrow.", "r²SCAN+U can choose the wrong magnetic order, or give one to a crystal that really has none."], "caution": "Some of these results are doubtful; see the notes after them.", "values": {"electron_mass_mₑ": 2.8, "electron_masses_by_direction_mₑ": {"along b": 1.7, "along a": 2.2, "along c": "over 50"}, "electron_density_of_states_mass_mₑ": 6.2, "effective_density_of_conduction_states_at_300_K_per_cm3": 3.9e+20, "conduction_bottom_at": "near k = (0.01, 0.28, 0.04)", "distance_to_the_next_conduction_band_of_its_spin_eV": 0.15, "hole_mass_mₑ": 2.1, "hole_masses_by_direction_mₑ": {"along a": 1.3, "along b": 2.2, "along c": 4.5}, "hole_density_of_states_mass_mₑ": 3.4, "effective_density_of_valence_states_at_300_K_per_cm3": 1.6e+20, "valence_top_at": "near k = (0, 0.17, 0)", "distance_to_the_next_valence_band_of_its_spin_eV": 0.01}, "structure": {"cell": {"a": 8.225, "b": 2.835, "c": 9.845}, "sites": [["Co", "4c", 0.0567, 0.25, 0.1149], ["Co", "4c", 0.0836, 0.25, 0.6027], ["O", "4c", 0.0829, 0.25, 0.9297], ["O", "4c", 0.3014, 0.25, 0.6474], ["O", "4c", 0.3843, 0.25, 0.9809], ["O", "4c", 0.4715, 0.25, 0.2142]], "relaxed_in": "r²SCAN+U (U = 2.3 eV on Co)", "starting_structure": "a calculated one from the Materials Project"}, "ground_state": {"method": "r²SCAN+U", "program": "dft", "energy_above_hull_meV_per_atom": 180, "magnetic_order": "antiferromagnetic"}, "notes_on_the_results": {"notes": ["Electrons, whose edge lies at a point near k = (0.01, 0.28, 0.04): 1.68 mₑ along b, 2.17 along a and 340 along c, with a harmonic mean of 2.84. Their density-of-states mass, with all bands and valleys, is 6.19 mₑ. At the edge's own wavevector, the next band of its spin lies 0.55 eV higher. Among the states within 0.1 eV of the edge, that vertical distance falls to about 0.15 eV.", "The gap of these bands, 0.64 eV, is well under HSE06's, 1.66, but HSE06 can overstate the gaps of such compounds, so either may be the nearer.", "The remaining notes are on the crystal's structure and ground state.", "Another structure of this formula, one from our own calculations in space group Pnnm, lies 52 meV per atom below the crystal.", "Another structure of this formula, in space group C2/m, lies 29 meV per atom below the crystal."]}, "run_times": {"this_property": ["r²SCAN+U single point with band energies, 6 runs (24 atoms, 240 k-points, spin-polarised): from 48 s (bands at 2 k-points) to 8.2 min (bands at 320 k-points) on 16 vCPUs (Intel Xeon), summing to 16 min.", "BoltzTraP2, band interpolation and Boltzmann transport (24 atoms, 16 bands, 551 irreducible k-points): 7 s on 4 vCPUs (AMD EPYC).", "Together these used 4.4 vCPU-hours."]}}